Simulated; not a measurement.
{"formula": "HgBeTe2", "space_group": "Cm", "property": "lattice thermal conductivity", "of": {"temperature_K": 600}, "method": {"name": "the phonons' Boltzmann equation with three-phonon, four-phonon and isotope scattering, and wave-like tunnelling between branches, on forces from r²SCAN+rVV10", "program": "The DFT code, phono3py 4.13 and FourPhonon 1.3, with our own scripts for the force constants", "known_error": "In our tests near 300 K, some in PBEsol, crystals that were too anharmonic for this method or had imaginary modes came out at 0.3 to 4 times the measured value."}, "notes": ["Hg and Be are ordered here on sites with like surroundings, over which a real sample may mix them at random. The conductivity is the ordered model's. Scattering by disorder is left out, so the disordered alloy's may be several times lower, above all where it mixes unlike masses.", "Wavevectors q are in the reciprocal axes of the conventional cell.", "The values leave out spin–orbit coupling.", "The remaining notes are on the crystal's structure and ground state.", "Without spin–orbit coupling, a narrow gap in r²SCAN+rVV10 of a compound of Sb, Te, Hg or Tl can be too wide as well as too narrow.", "With spin–orbit coupling a gap in r²SCAN+rVV10 is usually too narrow, so it needn't be nearer the real one than the gap without."], "caution": "Some of these results are doubtful; see the notes after them.", "values": {"conductivity_W_per_m_K": null}, "structure": {"cell": {"a": 14.12, "b": 4.24, "c": 7.536, "beta": 98.85}, "sites": [["Hg", "2a", 0, 0, 0], ["Hg", "2a", 0.2409, 0, 0.722], ["Be", "2a", 0.4896, 0, 0.47], ["Be", "2a", 0.7482, 0, 0.2392], ["Te", "2a", 0.2015, 0, 0.0753], ["Te", "2a", 0.4415, 0, 0.7651], ["Te", "2a", 0.6643, 0, 0.5006], ["Te", "2a", 0.9237, 0, 0.3212]], "relaxed_in": "r²SCAN+rVV10", "starting_structure": "a calculated one from the Alexandria database"}, "ground_state": {"method": "r²SCAN+rVV10", "program": "dft", "energy_above_hull_meV_per_atom": 35, "magnetic_order": "none"}, "notes_on_the_results": {"notes": ["The conductivity isn't settled at 600 K, since in displacements as large as thermal motion's the cubic forces are 31.2% of the harmonic ones, and we trust this perturbation theory only up to 30%. The fitted force constants give no imaginary phonon.", "The solution itself came to 0.69 W/(m K), as a mean over directions. That and the figures below may be far off, and count as no values. In our tests, crystals that were too anharmonic mostly came out at 0.4 to 0.9 times their measured conductivities, but CuI at 4 times. The force constants were fitted to the forces in 178 randomly displaced supercells, with Born charges found by perturbation theory with r²SCAN.", "By direction, the solution came to 0.52 W/(m K) along a, 0.97 along b and 0.60 along c, and its principal values are 0.48, 0.62 and 0.97. The lowest lies 23° from the normal to b and c.", "The heat capacity is 1.45 MJ/(m³ K). In displacements as large as classical thermal motion's, the cubic forces are 31% of the harmonic ones. The strongest bonds set that figure, which says little of a loosely held atom. Over all the modes, most of which carry little heat, the phonons' widths are on average 7.1% of their frequencies. Four-phonon collisions make 34% of the scattering of those that carry the heat.", "Half of the heat is carried by phonons below 25 cm⁻¹, and nine tenths below 87, in a spectrum that reaches 464 and whose widest gap runs from 162 to 354. Half is carried by free paths of over 8.9 nm, in modes that hold 0.70% of the heat capacity. Half is carried by phonons that are faster than 1.6 km/s, and half by those that live longer than 6.1 ps. These medians follow whichever modes still carry the heat, so more scattering can raise them. Those figures are of the mean over directions. In the worst one, half of the heat is carried by modes that hold 0.09% of the heat capacity, and the carriers' median speed that way is 1.4 km/s and their median lifetime 14 ps. In the best, those are 1.0%, 1.4 km/s and 3.1 ps.", "By frequency, in steps of 20 cm⁻¹ from zero, the shares of the heat are 36, 27, 11, 11, 9 and 2%, with 4% above 120. By branch, counted from the lowest at each wavevector, the first 6 carry 19, 21, 8, 13, 5 and 4%, and the other 18 together 29%.", "These are the 8 modes with the largest shares of the heat on this mesh of 1,350 wavevectors, each with its number of equivalent wavevectors, its frequency, speed and lifetime, and their joint share: branch 2 at q = (1/5, 0, 0), ×2, 8 cm⁻¹, 1.7 km/s, 210 ps, 5.2%; branch 1 at q = (0, 1/15, 0), ×2, 7 cm⁻¹, 1.4 km/s, 180 ps, 3.4%; branch 1 at q = (1/5, 1/15, 0), ×4, 11 cm⁻¹, 1.8 km/s, 61 ps, 3.2%; branch 4 at q = (1/5, 0, −1/9), ×2, 23 cm⁻¹, 3.5 km/s, 28 ps, 2.8%; branch 2 at q = (0, 1/15, 1/9), ×4, 14 cm⁻¹, 2.1 km/s, 32 ps, 2.3%; branch 2 at q = (0, 1/15, 0), ×2, 11 cm⁻¹, 2.1 km/s, 48 ps, 2.1%; branch 2 at q = (1/5, 1/15, 0), ×4, 14 cm⁻¹, 1.9 km/s, 33 ps, 1.9%; branch 4 at q = (0, 1/15, 1/9), ×4, 25 cm⁻¹, 3.0 km/s, 13 ps, 1.9%. The modes nearest Γ also stand for the longer waves that the mesh misses, so their shares, and those of the lowest frequencies, depend on the mesh. The four-phonon rates are sampled at random, so the lifetime and share of a mode that is scattered mostly that way can be far off.", "It would be 68% higher without four-phonon scattering, the same with one isotope of each element, and 1% lower by relaxation times, which treat every collision as resisting the flow. The rise without four-phonon scattering is more than those collisions' share suggests, partly since it rests on modes with little other scattering, which are sampled coarsely. Tunnelling between modes gives 18% of it, or 0.12 W/(m K), which is left out of the shares of the heat above. Tunnelling isn't calculated again for any figure in grains, with one isotope or without four-phonon scattering. Our own correction for the longest sound waves, which phono3py's mesh samples poorly, gives 12% of the conductivity. In grains of 100 nm, whose walls scatter every phonon, it is 0.55 W/(m K), or 80% as much.", "At 600 K its phonons are strongly damped. Heat then also shifts their frequencies, which is left out, and can change the value by a third or more.", "A separate calculation of its harmonic spectrum, by frozen waves, found no imaginary mode at its own wavevectors."]}, "run_times": {"this_property": ["Drawing of randomly displaced supercells: 1 s on 4 vCPUs (Intel Xeon).", "r²SCAN+rVV10 single point, 160 runs: from 10 s (24 atoms, 12 k-points) to 76 s (40 atoms, 2×2×2 k-mesh) on 16 vCPUs, summing to 65 min.", "r²SCAN+rVV10 single point, 22 runs: from 35 s (24 atoms, 8 k-points) to 2.0 min (32 atoms, 6 k-points) on 4 vCPUs, summing to 19 min.", "r²SCAN DFPT permittivity and Born charges with their ground state (8 atoms, 108 k-points, 864-point k-mesh for the field's response in a reduced basis): 7.5 min on 16 vCPUs (AMD EPYC).", "phono3py and FourPhonon, phonon Boltzmann transport with three-phonon scattering and randomly sampled four-phonon processes, after a fit of force constants to given forces (8 atoms, 1,350 three-phonon q-points): 5.4 min on 16 vCPUs (AMD EPYC).", "Together these used 22 vCPU-hours."]}}